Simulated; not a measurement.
{"formula": "Ag2Nb4O11", "space_group": "R-3c", "property": "surface energy and band edges", "of": {"face": "(1 0 -1 1)", "terminations": ["NbO3, with O at 0.12 Å beneath it as cut", "O, with Ag at 0.30 Å beneath it as cut"]}, "method": {"name": "r²SCAN on a slab", "program": "dft"}, "notes": ["The cut parts a slightly buckled plane of atoms, and a face that ends in the whole plane can have very different values.", "The cut breaks 12.9 Nb–O (1.99 to 2.43 Å) and 7.8 Ag–O (2.54 to 2.69 Å) bonds per nm², for the two new faces together.", "The slab's two sides differ, so its energy and stress are their means, and any pair of numbers is in the order of the terminations.", "The slab is bare and stoichiometric. A learned potential (PET-OMat) chose its cut.", "The remaining notes are on the crystal's structure and ground state.", "A measured crystal that otherwise matches it is reported with a distortion to a lower symmetry, which the calculated one lacks.", "r²SCAN puts Cu's and Ag's filled d levels too high, so such a compound's gap is typically 0.8 to 1.5 eV too narrow, and can close."], "caution": "Some of these results are doubtful; see the notes after them.", "values": {"mean_surface_energy_J_per_m2": null, "ionisation_energy_eV": null, "electron_affinity_eV": null}, "structure": {"cell": {"a": 6.218, "c": 36.953}, "sites": [["Ag", "12c", 0, 0, 0.1702], ["Nb", "6b", 0, 0, 0], ["Nb", "18e", 0.3628, 0, 0.25], ["O", "12c", 0, 0, 0.0933], ["O", "18e", 0.7533, 0, 0.25], ["O", "36f", 0.0354, 0.2773, 0.531]], "relaxed_in": "r²SCAN", "starting_structure": "a calculated one from the Materials Project", "slab": {"atoms": 102, "thickness_A": 16.0, "surface_cell": {"a": 6.22, "b": 12.83, "gamma": 104.0}}}, "ground_state": {"method": "r²SCAN", "program": "dft", "energy_above_hull_meV_per_atom": 8, "magnetic_order": "none"}, "notes_on_the_results": {"notes": ["As cut, the slab has an electric field inside, from a polar cut or from charge that passes between its sides, and it wasn't relaxed. Another termination of this face needn't have one. Such a field tilts a slab's levels, and makes its energy depend on its thickness. So its figures are unreliable, and none is given as a value."], "on_the_method": {"known_error": "None applies, since it gives no value."}}, "run_times": {"this_property": ["The learned potential PET-OMat, first guess at the structure, which DFT may not use (34 atoms): 13 s on 4 vCPUs (AMD EPYC).", "The learned potential PET-OMat, screening and relaxations of candidate slabs, 5 runs: from 2.6 min (at most 128 atoms, 1 face) to 8.4 min (at most 128 atoms, 7 faces) on 16 vCPUs, summing to 25 min.", "r²SCAN single point, 16 runs: from 17 s (68 atoms, 2 k-points, cell with vacuum) to 17 min (136 atoms, 54 k-points, cell with vacuum) on 16 vCPUs, summing to 60 min.", "r²SCAN single point, 3 runs (34 atoms): from 50 s (40 k-points) to 64 s (48 k-points) on 4 vCPUs (Intel Xeon), summing to 2.8 min.", "r²SCAN relaxation in a fixed cell, 4 runs (6 k-points, cell with vacuum): from 53 s (68 atoms, 8 steps) to 6.5 min (170 atoms, 13 steps) on 16 vCPUs (Intel Xeon), summing to 12 min.", "r²SCAN single point with band energies, 2 runs (8 k-points, cell with vacuum): 2.5 min (102 atoms, bands at 17 k-points) and 7.2 min (170 atoms, bands at 14 k-points) on 16 vCPUs (Intel Xeon).", "r²SCAN single point with band energies, 2 runs (34 atoms, bands at 1 k-point): 16 s (25 k-points) and 24 s (32 k-points) on 4 vCPUs (Intel Xeon).", "HSE06 single point with band energies (34 atoms, 32 k-points, bands at 4 k-points): 66 s on 16 vCPUs (AMD EPYC).", "HSE06 single point, 2 runs (2 k-points, cell with vacuum): 77 s (102 atoms) and 1.8 min (68 atoms) on 16 vCPUs.", "Together these used 30 vCPU-hours.", "These runs were for 5 cuts of its faces together."]}}